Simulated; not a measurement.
{"series": "Capture at the levels of Mn_Al in wurtzite AlN", "what_changes": "the charge", "about": "These values are gathered from the members' own records, and the series may have further members that aren't given here. A pair of members is compared in the methods that have both. The methods disagree on it if two put it in opposite orders, each by more than any stated margin, and it's otherwise too close to tell if one is within that margin. Signs are counted likewise. A percentage is null where the mean size is within the margin. Agreement between methods doesn't show that they're right.", "quantities": [{"quantity": "the level above the valence band, in eV", "methods_and_checks": ["DFT, in supercells of 120 to 224 sites, with the screened hybrid HSE06, r²SCAN with 1/ε∞ of exact exchange (DD-r²SCAN), the middle-range hybrid HISS and plain r²SCAN. Each has its own band edges and its own curves, along the line between the two charges' minima. A small v is a vacancy. HSE06's levels passed their lab check, missing 55 measured ones, mostly in Si, Ge and GaN, by 0.13 eV on average (10% of the gap), while HISS's and r²SCAN's failed it. HSE06's differences within a host missed by 0.14 eV, nearly their own mean size, its only three in oxides were about 0.4 eV too shallow, and no gate oxide or silicon nitride was checked."], "members": [{"member": "(+2/+1)", "HSE06": 0.72, "DD-r²SCAN": 0.97, "HISS": 0.82, "r²SCAN": 0.6}, {"member": "(+1/0)", "HSE06": 1.32, "DD-r²SCAN": 1.61, "HISS": 1.43, "r²SCAN": 1.22}, {"member": "(0/-1)", "HSE06": 2.29, "DD-r²SCAN": 2.62, "HISS": 2.49, "r²SCAN": 2.08}], "agreement": {"margin": 0.03, "all methods": {"on_each_member's_sign": {"agree": 3, "disagree": 0}, "on_each_pair's_order": {"agree": 3, "disagree": 0}}, "DD-r²SCAN against HSE06": {"on_each_member's_sign": {"agree": 3, "disagree": 0}, "on_each_pair's_order": {"agree": 3, "disagree": 0}, "mean_difference": 0.29, "mean_absolute_difference_as_percent_of_the_mean_size": 20.1, "mean_absolute_difference_in_changes_between_members_as_percent_of_their_mean_size": 5.1}, "HISS against HSE06": {"on_each_member's_sign": {"agree": 3, "disagree": 0}, "on_each_pair's_order": {"agree": 3, "disagree": 0}, "mean_difference": 0.137, "mean_absolute_difference_as_percent_of_the_mean_size": 9.5, "mean_absolute_difference_in_changes_between_members_as_percent_of_their_mean_size": 6.4}, "r²SCAN against HSE06": {"on_each_member's_sign": {"agree": 3, "disagree": 0}, "on_each_pair's_order": {"agree": 3, "disagree": 0}, "mean_difference": -0.143, "mean_absolute_difference_as_percent_of_the_mean_size": 9.9, "mean_absolute_difference_in_changes_between_members_as_percent_of_their_mean_size": 7.0}}}, {"quantity": "the mean of the two charges' relaxation energies, in eV", "methods_and_checks": ["DFT, in supercells of 120 to 224 sites, with the screened hybrid HSE06, r²SCAN with 1/ε∞ of exact exchange (DD-r²SCAN), the middle-range hybrid HISS and plain r²SCAN. Each has its own band edges and its own curves, along the line between the two charges' minima. A small v is a vacancy. These missed their lab check: 20 in HSE06, mostly in GaN, were too large by 0.17 eV on average (53% of their mean), as an offset and not a factor, though changes within a host were good to 28%."], "members": [{"member": "(+2/+1)", "HSE06": 0.83, "DD-r²SCAN": 0.83, "HISS": 0.87, "r²SCAN": 0.76}, {"member": "(+1/0)", "HSE06": 0.79, "DD-r²SCAN": 0.79, "HISS": 0.83, "r²SCAN": 0.74}, {"member": "(0/-1)", "HSE06": 0.84, "DD-r²SCAN": 0.87, "HISS": 0.92, "r²SCAN": 0.77}], "agreement": {"margin": 0.03, "all methods": {"on_each_member's_sign": {"agree": 3, "disagree": 0}, "on_each_pair's_order": {"agree": 0, "disagree": 0, "too_close_to_tell": 3}}, "DD-r²SCAN against HSE06": {"on_each_member's_sign": {"agree": 3, "disagree": 0}, "on_each_pair's_order": {"agree": 2, "disagree": 0}, "mean_difference": 0.01, "mean_absolute_difference_as_percent_of_the_mean_size": 1.2, "mean_absolute_difference_in_changes_between_members_as_percent_of_their_mean_size": 60.0}, "HISS against HSE06": {"on_each_member's_sign": {"agree": 3, "disagree": 0}, "on_each_pair's_order": {"agree": 2, "disagree": 0}, "mean_difference": 0.0533, "mean_absolute_difference_as_percent_of_the_mean_size": 6.5, "mean_absolute_difference_in_changes_between_members_as_percent_of_their_mean_size": 80.0}, "r²SCAN against HSE06": {"on_each_member's_sign": {"agree": 3, "disagree": 0}, "on_each_pair's_order": {"agree": 0, "disagree": 0, "too_close_to_tell": 3}, "mean_difference": -0.0633, "mean_absolute_difference_as_percent_of_the_mean_size": 7.7, "mean_absolute_difference_in_changes_between_members_as_percent_of_their_mean_size": 40.0}}}, {"quantity": "the classical barrier to capturing a hole, in eV, where the level is in the gap and the curves give one under 2.5", "methods_and_checks": ["DFT, in supercells of 120 to 224 sites, with the screened hybrid HSE06, r²SCAN with 1/ε∞ of exact exchange (DD-r²SCAN), the middle-range hybrid HISS and plain r²SCAN. Each has its own band edges and its own curves, along the line between the two charges' minima. A small v is a vacancy. These missed their lab check: half of 16 in HSE06 were 0.12 to 2.3 eV where the measured activation energy is under 0.09, so a high one doesn't show that the real capture is slow."], "members": [{"member": "(+2/+1)", "HSE06": 0.0, "DD-r²SCAN": 0.02, "HISS": 0.0, "r²SCAN": 0.01}, {"member": "(+1/0)", "note": "HSE06's, DD-r²SCAN's, HISS's and r²SCAN's rest on an extended curve."}, {"member": "(0/-1)", "note": "HSE06's, DD-r²SCAN's, HISS's and r²SCAN's rest on an extended curve."}]}]}